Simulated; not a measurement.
{"formula": "NaTlO", "space_group": "Pmmn", "property": "refractive index and optical absorption", "method": {"name": "r²SCAN+rVV10 by independent particles, moved to HSE06's gap, without excitons, local fields, phonons or spin–orbit coupling", "program": "dft", "known_error": "In our tests on 54 crystals with direct gaps over 1.2 eV, it missed the refractive index measured below the gap by 3% on average, while Abbe numbers were about a quarter too high, and absorption near the edge was often only half the measured."}, "notes": ["Local fields would lower the index and the absorption most for light polarised perpendicular to its layers. In our tests on four layered semiconductors, that index less the one within the layers was 0.2 to 0.6 too high, so a large birefringence may be half the real one, and a small one many times too small or of the wrong sign. If p, d or f levels of Tl form a band edge, spin–orbit coupling mixes them, which can brighten a weak or forbidden transition, though not one that parity forbids, and can shrink the spread between polarisations.", "Coordinates of k are in the reciprocal axes of the conventional cell."], "caution": "Some of these results are doubtful; see the notes after them.", "structure": {"origin_choice": 2, "cell": {"a": 3.442, "b": 4.519, "c": 7.488}, "sites": [["Na", "2a", 0.25, 0.25, 0.0671], ["Tl", "2a", 0.25, 0.25, 0.6394], ["O", "2b", 0.25, 0.75, 0.1445]], "relaxed_in": "r²SCAN+rVV10", "starting_structure": "a calculated one from the Open Quantum Materials Database"}, "values": {"refractive_index_at_long_wavelengths": 2.64, "electronic_permittivity": 6.96, "refractive_index_at_589_nm": 3.54, "refractive_index_at_589_nm_by_polarisation": {"along a": 3.53, "along b": 4.12, "along c": 2.97}, "birefringence_at_long_wavelengths": 0.206, "birefringence_at_589_nm": 1.147, "abbe_number": null, "onset_of_direct_absorption_at_1_per_μm_eV": 1.91, "onset_above_band_gap_eV": 0.92, "onset_of_direct_absorption_at_10_per_μm_eV": 2.06, "direct_absorption_at_589_nm_per_μm": 12, "efficiency_of_an_ideal_solar_cell_0.5_μm_thick_by_direct_absorption_percent": 10.4}, "ground_state": {"method": "r²SCAN+rVV10", "program": "dft", "energy_above_hull_meV_per_atom": 28, "magnetic_order": "none"}, "notes_on_the_results": {"notes": ["Every transition is moved up by 0.39 eV, which makes the least direct gap 1.91 eV, as in HSE06. The band gap in HSE06 is 0.99 eV, and without phonons nothing is absorbed between the two.", "The transition across r²SCAN+rVV10's least direct gap, at a point near k = (0, 0.17, 0.03), is weak: its Kane energy 2|p|²/m is 0.88 eV, as a mean over polarisations (0.00 along a, 2.6 along b and 0.07 along c). The first transition at that point whose mean Kane energy is 1 eV or more lies 1.48 eV higher.", "Some polarisation reaches 1 per μm at 1.91 eV, and at 2.14 eV all of them do, a spread of 0.24 eV. By axis, it is first reached at 2.14 eV along a, 1.91 eV along b and 1.91 eV along c.", "Up to 9 eV, the mean ε₂, smoothed by 0.1 eV, has peaks of 9.9 at 2.7 eV and 3.7 at 7.0 eV.", "Light of 589 nm lies above the direct gap, so the index there is the real part of a complex one, which we haven't tested and which can change fast with the wavelength. The mean index rises by 0.2793 from 656 to 486 nm, for an Abbe number of 9.1, which doesn't count, since the crystal absorbs at or near those wavelengths.", "Sunlight (AM1.5G) offers 48.8 mA/cm² above the band gap of 0.99 eV, of which a film 500 nm thick on a mirror, with no reflection at its front, absorbs 16.7 by direct transitions. With only the radiative loss of a perfect absorber with that gap, a film's efficiency would be 10.4%. With so indirect a gap a real film also absorbs with a phonon's help, as silicon does, and could be far more efficient.", "Spin–orbit coupling, which is left out, narrows the least direct gap by 0.06 eV, and may move the onsets by as much.", "The onsets share the error of HSE06's gap. In our tests on 27 semiconductors to which it gave under 1 eV, HSE06 missed the measured gap by 0.2 eV on average.", "The remaining notes are on the crystal's structure and ground state.", "The crystal lies 28 meV per atom above another structure of this formula, one built by analogy with a form of KTlO, in space group C2/m.", "At its size, the gap in r²SCAN+rVV10 is typically 20 to 40% too narrow, by our tests, and can be under half the real one."]}, "run_times": {"this_property": ["HSE06 single point with band energies (6 atoms, 128 k-points, bands at 6 k-points): 17 s on 16 vCPUs (Intel Xeon).", "r²SCAN+rVV10 single point with independent-particle optics (6 atoms, 280 k-points, 140-point k-mesh for the optics, 52 bands, k·p interpolation between the k-points): 32 s on 4 vCPUs (Intel Xeon).", "r²SCAN+rVV10 single point with independent-particle optics (6 atoms, 280 k-points, 1 k-point for the optics, 11 empty bands): 15 s on 4 vCPUs (Intel Xeon).", "Together these used 7.7 vCPU-minutes."]}}